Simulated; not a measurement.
{"series": "A free film of antipolar orthorhombic (Pbca) Hf0.5Zr0.5O2 with (100) faces, 6 layers of cations thick, bare", "what_changes": "the strain", "about": "These values are gathered from the members' own records, and the series may have further members that aren't given here. A pair of members is compared in the methods that have both. The methods disagree on it if two put it in opposite orders, each by more than any stated margin, and it's otherwise too close to tell if one is within that margin. Signs are counted likewise. A percentage is null where the mean size is within the margin. Agreement between methods doesn't show that they're right.", "quantities": [{"quantity": "the mean surface energy of its two faces, in J/m²", "methods_and_checks": ["Single points, in VASP unless another code is named, on r²SCAN+rVV10 structures that the learned potential PET-MAD searched, at 0 K with static nuclei. One-shot HSE06 is HSE06's energy and levels on r²SCAN+rVV10's orbitals, without self-consistency. r²SCAN+rVV10's bare surface energies, as means over Wulff shapes, against 17 measured on oxides, nearly all by calorimetry on powders: 28% off on average (our mark is 25%), and 7 are too large in size; the changes between them are 79% off (mark 50%), and 37 of 49 go the right way. This missed our marks. The measurements disagree too: monoclinic ZrO2 has 3.45 J/m² by its heat of solution (Radha et al., 2009), and 1.93 by that of adsorbing water (Drazin and Castro, 2015). r²SCAN+rVV10's shifts of the outer atoms, against 18 from diffraction on TiO2, Al2O3, MgO and ZnO: 64% off on average (our mark is 40%), and 12 are too large in size; 16 of 18 have the right sign. This missed our marks. A search with twice the effort, from another seed, found a lower form, by over 0.02 J/m², in 0 of 40 bare films that keep their phase. The largest gain was 0.00 J/m², or 0% of their mean surface energy. The records give the forms so found, but a film with no such start may have missed as much."], "members": [{"member": "at -3% biaxial strain", "note": "A film that we count as having left this phase is 0.47 J/m² lower in r²SCAN+rVV10. Any faces with which it leaves its phase are passed over, so its faces needn't be those that it has at other thicknesses. It may be partway to the polar orthorhombic (Pca2₁) phase, whose crystal, turned and evenly strained, fits its middle better than its own does: the atoms are a root-mean-square 0.23 Å off, against 0.25. It lies on another cut of the crystal than the one that breaks the fewest bonds, on which it ended higher or left its phase. Like films may lie on either cut, and a difference between them can be mainly due to that. Though it passes our marks, it may lie between the polar and antipolar phases, so its energy and stress aren't counted as its faces' own."}, {"member": "at -1.5% biaxial strain", "note": "A film that we count as having left this phase is 0.45 J/m² lower in r²SCAN+rVV10. Any faces with which it leaves its phase are passed over, so its faces needn't be those that it has at other thicknesses. It may be partway to the polar orthorhombic (Pca2₁) phase, whose crystal, turned and evenly strained, fits its middle better than its own does: the atoms are a root-mean-square 0.24 Å off, against 0.27. It lies on another cut of the crystal than the one that breaks the fewest bonds, on which it ended higher or left its phase. Like films may lie on either cut, and a difference between them can be mainly due to that. Though it passes our marks, it may lie between the polar and antipolar phases, so its energy and stress aren't counted as its faces' own."}, {"member": "at its crystal's own lattice", "note": "A film that we count as having left this phase is 0.36 J/m² lower in r²SCAN+rVV10. Any faces with which it leaves its phase are passed over, so its faces needn't be those that it has at other thicknesses.", "r²SCAN+rVV10": 2.234, "r²SCAN": 1.985, "PBEsol": 1.83, "LDA": 2.051, "one-shot HSE06": 1.848, "HSE06": 1.843}, {"member": "at +1.5% biaxial strain", "note": "A film that we count as having left this phase is 0.21 J/m² lower in r²SCAN+rVV10. Any faces with which it leaves its phase are passed over, so its faces needn't be those that it has at other thicknesses.", "r²SCAN+rVV10": 2.134, "r²SCAN": 1.89, "PBEsol": 1.734, "LDA": 1.946, "one-shot HSE06": 1.75, "HSE06": 1.746}, {"member": "at +3% biaxial strain", "note": "A film that we count as having left this phase is 0.20 J/m² lower in r²SCAN+rVV10. Any faces with which it leaves its phase are passed over, so its faces needn't be those that it has at other thicknesses.", "r²SCAN+rVV10": 2.028, "r²SCAN": 1.787, "PBEsol": 1.633, "LDA": 1.838, "one-shot HSE06": 1.645, "HSE06": 1.641}, {"member": "with its lattice free", "note": "It isn't the lowest form, as even at the crystal's own lattice a film that we count as having left this phase lies 0.34 J/m² lower in r²SCAN+rVV10.", "r²SCAN+rVV10": 2.218, "r²SCAN": 1.962, "PBEsol": 1.815, "LDA": 2.052, "one-shot HSE06": 1.828, "HSE06": 1.823}], "agreement": {"margin": 0.02, "all methods": {"on_each_member's_sign": {"agree": 4, "disagree": 0}, "on_each_pair's_order": {"agree": 5, "disagree": 0, "too_close_to_tell": 1}}, "r²SCAN against r²SCAN+rVV10": {"on_each_member's_sign": {"agree": 4, "disagree": 0}, "on_each_pair's_order": {"agree": 5, "disagree": 0, "too_close_to_tell": 1}, "mean_difference": -0.247, "mean_absolute_difference_as_percent_of_the_mean_size": 11.5, "mean_absolute_difference_in_changes_between_members_as_percent_of_their_mean_size": 7.1}, "PBEsol against r²SCAN+rVV10": {"on_each_member's_sign": {"agree": 4, "disagree": 0}, "on_each_pair's_order": {"agree": 5, "disagree": 0, "too_close_to_tell": 1}, "mean_difference": -0.4, "mean_absolute_difference_as_percent_of_the_mean_size": 18.6, "mean_absolute_difference_in_changes_between_members_as_percent_of_their_mean_size": 4.3}, "LDA against r²SCAN+rVV10": {"on_each_member's_sign": {"agree": 4, "disagree": 0}, "on_each_pair's_order": {"agree": 5, "disagree": 0, "too_close_to_tell": 1}, "mean_difference": -0.182, "mean_absolute_difference_as_percent_of_the_mean_size": 8.4, "mean_absolute_difference_in_changes_between_members_as_percent_of_their_mean_size": 11.0}, "one-shot HSE06 against r²SCAN+rVV10": {"on_each_member's_sign": {"agree": 4, "disagree": 0}, "on_each_pair's_order": {"agree": 5, "disagree": 0, "too_close_to_tell": 1}, "mean_difference": -0.386, "mean_absolute_difference_as_percent_of_the_mean_size": 17.9, "mean_absolute_difference_in_changes_between_members_as_percent_of_their_mean_size": 3.3}, "HSE06 against r²SCAN+rVV10": {"on_each_member's_sign": {"agree": 4, "disagree": 0}, "on_each_pair's_order": {"agree": 5, "disagree": 0, "too_close_to_tell": 1}, "mean_difference": -0.39, "mean_absolute_difference_as_percent_of_the_mean_size": 18.1, "mean_absolute_difference_in_changes_between_members_as_percent_of_their_mean_size": 3.8}}}, {"quantity": "the film's energy over the compound's usual crystal, in meV per cation", "methods_and_checks": ["Single points, in VASP unless another code is named, on r²SCAN+rVV10 structures that the learned potential PET-MAD searched, at 0 K with static nuclei. One-shot HSE06 is HSE06's energy and levels on r²SCAN+rVV10's orbitals, without self-consistency. r²SCAN+rVV10's bare surface energies, as means over Wulff shapes, against 17 measured on oxides, nearly all by calorimetry on powders: 28% off on average (our mark is 25%), and 7 are too large in size; the changes between them are 79% off (mark 50%), and 37 of 49 go the right way. This missed our marks. The measurements disagree too: monoclinic ZrO2 has 3.45 J/m² by its heat of solution (Radha et al., 2009), and 1.93 by that of adsorbing water (Drazin and Castro, 2015). r²SCAN+rVV10's shifts of the outer atoms, against 18 from diffraction on TiO2, Al2O3, MgO and ZnO: 64% off on average (our mark is 40%), and 12 are too large in size; 16 of 18 have the right sign. This missed our marks. A search with twice the effort, from another seed, found a lower form, by over 0.02 J/m², in 0 of 40 bare films that keep their phase. The largest gain was 0.00 J/m², or 0% of their mean surface energy. The records give the forms so found, but a film with no such start may have missed as much."], "members": [{"member": "at -3% biaxial strain", "note": "A film that we count as having left this phase is 0.47 J/m² lower in r²SCAN+rVV10. Any faces with which it leaves its phase are passed over, so its faces needn't be those that it has at other thicknesses. It may be partway to the polar orthorhombic (Pca2₁) phase, whose crystal, turned and evenly strained, fits its middle better than its own does: the atoms are a root-mean-square 0.23 Å off, against 0.25. It lies on another cut of the crystal than the one that breaks the fewest bonds, on which it ended higher or left its phase. Like films may lie on either cut, and a difference between them can be mainly due to that. Though it passes our marks, it may lie between the polar and antipolar phases, so its energy and stress aren't counted as its faces' own.", "r²SCAN+rVV10": 665.8, "r²SCAN": 617.1, "PBEsol": 582.7, "LDA": 622.8, "one-shot HSE06": 581.8, "HSE06": 581.0}, {"member": "at -1.5% biaxial strain", "note": "A film that we count as having left this phase is 0.45 J/m² lower in r²SCAN+rVV10. Any faces with which it leaves its phase are passed over, so its faces needn't be those that it has at other thicknesses. It may be partway to the polar orthorhombic (Pca2₁) phase, whose crystal, turned and evenly strained, fits its middle better than its own does: the atoms are a root-mean-square 0.24 Å off, against 0.27. It lies on another cut of the crystal than the one that breaks the fewest bonds, on which it ended higher or left its phase. Like films may lie on either cut, and a difference between them can be mainly due to that. Though it passes our marks, it may lie between the polar and antipolar phases, so its energy and stress aren't counted as its faces' own.", "r²SCAN+rVV10": 647.8, "r²SCAN": 592.1, "PBEsol": 568.7, "LDA": 629.4, "one-shot HSE06": 563.0, "HSE06": 562.4}, {"member": "at its crystal's own lattice", "note": "A film that we count as having left this phase is 0.36 J/m² lower in r²SCAN+rVV10. Any faces with which it leaves its phase are passed over, so its faces needn't be those that it has at other thicknesses.", "r²SCAN+rVV10": 638.0, "r²SCAN": 588.6, "PBEsol": 545.7, "LDA": 592.8, "one-shot HSE06": 564.7, "HSE06": 563.9}, {"member": "at +1.5% biaxial strain", "note": "A film that we count as having left this phase is 0.21 J/m² lower in r²SCAN+rVV10. Any faces with which it leaves its phase are passed over, so its faces needn't be those that it has at other thicknesses.", "r²SCAN+rVV10": 648.1, "r²SCAN": 592.6, "PBEsol": 555.6, "LDA": 621.1, "one-shot HSE06": 575.0, "HSE06": 574.4}, {"member": "at +3% biaxial strain", "note": "A film that we count as having left this phase is 0.20 J/m² lower in r²SCAN+rVV10. Any faces with which it leaves its phase are passed over, so its faces needn't be those that it has at other thicknesses.", "r²SCAN+rVV10": 692.2, "r²SCAN": 631.0, "PBEsol": 598.2, "LDA": 682.0, "one-shot HSE06": 620.1, "HSE06": 619.5}, {"member": "with its lattice free", "note": "It isn't the lowest form, as even at the crystal's own lattice a film that we count as having left this phase lies 0.34 J/m² lower in r²SCAN+rVV10.", "r²SCAN+rVV10": 633.6, "r²SCAN": 582.4, "PBEsol": 541.6, "LDA": 593.0, "one-shot HSE06": 559.1, "HSE06": 558.4}], "agreement": {"margin": 3.0, "all methods": {"on_each_member's_sign": {"agree": 6, "disagree": 0}, "on_each_pair's_order": {"agree": 10, "disagree": 2, "too_close_to_tell": 3}}, "r²SCAN against r²SCAN+rVV10": {"on_each_member's_sign": {"agree": 6, "disagree": 0}, "on_each_pair's_order": {"agree": 14, "disagree": 0, "too_close_to_tell": 1}, "mean_difference": -53.6, "mean_absolute_difference_as_percent_of_the_mean_size": 8.2, "mean_absolute_difference_in_changes_between_members_as_percent_of_their_mean_size": 22.8}, "PBEsol against r²SCAN+rVV10": {"on_each_member's_sign": {"agree": 6, "disagree": 0}, "on_each_pair's_order": {"agree": 14, "disagree": 0, "too_close_to_tell": 1}, "mean_difference": -88.8, "mean_absolute_difference_as_percent_of_the_mean_size": 13.6, "mean_absolute_difference_in_changes_between_members_as_percent_of_their_mean_size": 27.3}, "LDA against r²SCAN+rVV10": {"on_each_member's_sign": {"agree": 6, "disagree": 0}, "on_each_pair's_order": {"agree": 11, "disagree": 1, "too_close_to_tell": 3}, "mean_difference": -30.7, "mean_absolute_difference_as_percent_of_the_mean_size": 4.7, "mean_absolute_difference_in_changes_between_members_as_percent_of_their_mean_size": 69.7}, "one-shot HSE06 against r²SCAN+rVV10": {"on_each_member's_sign": {"agree": 6, "disagree": 0}, "on_each_pair's_order": {"agree": 13, "disagree": 0, "too_close_to_tell": 2}, "mean_difference": -77.0, "mean_absolute_difference_as_percent_of_the_mean_size": 11.8, "mean_absolute_difference_in_changes_between_members_as_percent_of_their_mean_size": 25.9}, "HSE06 against r²SCAN+rVV10": {"on_each_member's_sign": {"agree": 6, "disagree": 0}, "on_each_pair's_order": {"agree": 13, "disagree": 0, "too_close_to_tell": 2}, "mean_difference": -77.7, "mean_absolute_difference_as_percent_of_the_mean_size": 11.9, "mean_absolute_difference_in_changes_between_members_as_percent_of_their_mean_size": 26.0}}}, {"quantity": "the film's gap, in eV", "methods_and_checks": ["Single points, in VASP unless another code is named, on r²SCAN+rVV10 structures that the learned potential PET-MAD searched, at 0 K with static nuclei. One-shot HSE06 is HSE06's energy and levels on r²SCAN+rVV10's orbitals, without self-consistency. The crystals' ionisation energies in HSE06, one-shot or self-consistent, against 9 from photoemission on oxides and GaN: 7% off on average (our mark is 10%), and 3 are too large in size; the changes between them are 71% off (mark 50%), and 24 of 27 go the right way. This missed our marks. A search with twice the effort, from another seed, found a lower form, by over 0.02 J/m², in 0 of 40 bare films that keep their phase. The largest gain was 0.00 J/m², or 0% of their mean surface energy. The records give the forms so found, but a film with no such start may have missed as much. One-shot gaps are wider than self-consistent ones by 10% in TiO2, 32% in CeO2, and within 5% of them in our other compounds that had both."], "members": [{"member": "at -3% biaxial strain", "note": "A film that we count as having left this phase is 0.47 J/m² lower in r²SCAN+rVV10. Any faces with which it leaves its phase are passed over, so its faces needn't be those that it has at other thicknesses. It may be partway to the polar orthorhombic (Pca2₁) phase, whose crystal, turned and evenly strained, fits its middle better than its own does: the atoms are a root-mean-square 0.23 Å off, against 0.25. It lies on another cut of the crystal than the one that breaks the fewest bonds, on which it ended higher or left its phase. Like films may lie on either cut, and a difference between them can be mainly due to that. Though it passes our marks, it may lie between the polar and antipolar phases, so its energy and stress aren't counted as its faces' own.", "r²SCAN+rVV10": 4.11, "one-shot HSE06": 5.34, "HSE06": 5.24}, {"member": "at -1.5% biaxial strain", "note": "A film that we count as having left this phase is 0.45 J/m² lower in r²SCAN+rVV10. Any faces with which it leaves its phase are passed over, so its faces needn't be those that it has at other thicknesses. It may be partway to the polar orthorhombic (Pca2₁) phase, whose crystal, turned and evenly strained, fits its middle better than its own does: the atoms are a root-mean-square 0.24 Å off, against 0.27. It lies on another cut of the crystal than the one that breaks the fewest bonds, on which it ended higher or left its phase. Like films may lie on either cut, and a difference between them can be mainly due to that. Though it passes our marks, it may lie between the polar and antipolar phases, so its energy and stress aren't counted as its faces' own.", "r²SCAN+rVV10": 3.99, "one-shot HSE06": 5.22, "HSE06": 5.11}, {"member": "at its crystal's own lattice", "note": "A film that we count as having left this phase is 0.36 J/m² lower in r²SCAN+rVV10. Any faces with which it leaves its phase are passed over, so its faces needn't be those that it has at other thicknesses.", "r²SCAN+rVV10": 4.14, "one-shot HSE06": 5.35, "HSE06": 5.24}, {"member": "at +1.5% biaxial strain", "note": "A film that we count as having left this phase is 0.21 J/m² lower in r²SCAN+rVV10. Any faces with which it leaves its phase are passed over, so its faces needn't be those that it has at other thicknesses.", "r²SCAN+rVV10": 4.05, "one-shot HSE06": 5.24, "HSE06": 5.14}, {"member": "at +3% biaxial strain", "note": "A film that we count as having left this phase is 0.20 J/m² lower in r²SCAN+rVV10. Any faces with which it leaves its phase are passed over, so its faces needn't be those that it has at other thicknesses.", "r²SCAN+rVV10": 3.91, "one-shot HSE06": 5.13, "HSE06": 4.99}, {"member": "with its lattice free", "note": "It isn't the lowest form, as even at the crystal's own lattice a film that we count as having left this phase lies 0.34 J/m² lower in r²SCAN+rVV10.", "r²SCAN+rVV10": 4.11, "one-shot HSE06": 5.31, "HSE06": 5.21}], "agreement": {"margin": 0.05, "all methods": {"on_each_member's_sign": {"agree": 6, "disagree": 0}, "on_each_pair's_order": {"agree": 11, "disagree": 0, "too_close_to_tell": 4}}, "one-shot HSE06 against r²SCAN+rVV10": {"on_each_member's_sign": {"agree": 6, "disagree": 0}, "on_each_pair's_order": {"agree": 11, "disagree": 0, "too_close_to_tell": 4}, "mean_difference": 1.21, "mean_absolute_difference_as_percent_of_the_mean_size": 29.9, "mean_absolute_difference_in_changes_between_members_as_percent_of_their_mean_size": 19.1}, "HSE06 against r²SCAN+rVV10": {"on_each_member's_sign": {"agree": 6, "disagree": 0}, "on_each_pair's_order": {"agree": 11, "disagree": 0, "too_close_to_tell": 4}, "mean_difference": 1.1, "mean_absolute_difference_as_percent_of_the_mean_size": 27.2, "mean_absolute_difference_in_changes_between_members_as_percent_of_their_mean_size": 21.7}}}, {"quantity": "the crystal's ionisation energy through the film's faces, as their mean, in eV", "methods_and_checks": ["Single points, in VASP unless another code is named, on r²SCAN+rVV10 structures that the learned potential PET-MAD searched, at 0 K with static nuclei. One-shot HSE06 is HSE06's energy and levels on r²SCAN+rVV10's orbitals, without self-consistency. The crystals' ionisation energies in HSE06, one-shot or self-consistent, against 9 from photoemission on oxides and GaN: 7% off on average (our mark is 10%), and 3 are too large in size; the changes between them are 71% off (mark 50%), and 24 of 27 go the right way. This missed our marks. A search with twice the effort, from another seed, found a lower form, by over 0.02 J/m², in 0 of 40 bare films that keep their phase. The largest gain was 0.00 J/m², or 0% of their mean surface energy. The records give the forms so found, but a film with no such start may have missed as much. One-shot gaps are wider than self-consistent ones by 10% in TiO2, 32% in CeO2, and within 5% of them in our other compounds that had both."], "members": [{"member": "at -3% biaxial strain", "note": "A film that we count as having left this phase is 0.47 J/m² lower in r²SCAN+rVV10. Any faces with which it leaves its phase are passed over, so its faces needn't be those that it has at other thicknesses. It may be partway to the polar orthorhombic (Pca2₁) phase, whose crystal, turned and evenly strained, fits its middle better than its own does: the atoms are a root-mean-square 0.23 Å off, against 0.25. It lies on another cut of the crystal than the one that breaks the fewest bonds, on which it ended higher or left its phase. Like films may lie on either cut, and a difference between them can be mainly due to that. Though it passes our marks, it may lie between the polar and antipolar phases, so its energy and stress aren't counted as its faces' own."}, {"member": "at -1.5% biaxial strain", "note": "A film that we count as having left this phase is 0.45 J/m² lower in r²SCAN+rVV10. Any faces with which it leaves its phase are passed over, so its faces needn't be those that it has at other thicknesses. It may be partway to the polar orthorhombic (Pca2₁) phase, whose crystal, turned and evenly strained, fits its middle better than its own does: the atoms are a root-mean-square 0.24 Å off, against 0.27. It lies on another cut of the crystal than the one that breaks the fewest bonds, on which it ended higher or left its phase. Like films may lie on either cut, and a difference between them can be mainly due to that. Though it passes our marks, it may lie between the polar and antipolar phases, so its energy and stress aren't counted as its faces' own."}, {"member": "at its crystal's own lattice", "note": "A film that we count as having left this phase is 0.36 J/m² lower in r²SCAN+rVV10. Any faces with which it leaves its phase are passed over, so its faces needn't be those that it has at other thicknesses.", "r²SCAN+rVV10": 7.84, "one-shot HSE06": 8.6, "HSE06": 8.59}, {"member": "at +1.5% biaxial strain", "note": "A film that we count as having left this phase is 0.21 J/m² lower in r²SCAN+rVV10. Any faces with which it leaves its phase are passed over, so its faces needn't be those that it has at other thicknesses.", "r²SCAN+rVV10": 7.93, "one-shot HSE06": 8.69, "HSE06": 8.69}, {"member": "at +3% biaxial strain", "note": "A film that we count as having left this phase is 0.20 J/m² lower in r²SCAN+rVV10. Any faces with which it leaves its phase are passed over, so its faces needn't be those that it has at other thicknesses.", "r²SCAN+rVV10": 7.97, "one-shot HSE06": 8.7, "HSE06": 8.72}, {"member": "with its lattice free", "note": "It isn't the lowest form, as even at the crystal's own lattice a film that we count as having left this phase lies 0.34 J/m² lower in r²SCAN+rVV10.", "r²SCAN+rVV10": 7.94, "one-shot HSE06": 8.7, "HSE06": 8.7}], "agreement": {"margin": 0.05, "all methods": {"on_each_member's_sign": {"agree": 4, "disagree": 0}, "on_each_pair's_order": {"agree": 3, "disagree": 0, "too_close_to_tell": 3}}, "one-shot HSE06 against r²SCAN+rVV10": {"on_each_member's_sign": {"agree": 4, "disagree": 0}, "on_each_pair's_order": {"agree": 3, "disagree": 0, "too_close_to_tell": 3}, "mean_difference": 0.752, "mean_absolute_difference_as_percent_of_the_mean_size": 9.5, "mean_absolute_difference_in_changes_between_members_as_percent_of_their_mean_size": 22.5}, "HSE06 against r²SCAN+rVV10": {"on_each_member's_sign": {"agree": 4, "disagree": 0}, "on_each_pair's_order": {"agree": 3, "disagree": 0, "too_close_to_tell": 3}, "mean_difference": 0.755, "mean_absolute_difference_as_percent_of_the_mean_size": 9.5, "mean_absolute_difference_in_changes_between_members_as_percent_of_their_mean_size": 10.0}}}, {"quantity": "the mean surface stress, in N/m", "methods_and_checks": ["Single points, in VASP unless another code is named, on r²SCAN+rVV10 structures that the learned potential PET-MAD searched, at 0 K with static nuclei. One-shot HSE06 is HSE06's energy and levels on r²SCAN+rVV10's orbitals, without self-consistency. It hasn't been checked against measurements. A search with twice the effort, from another seed, found a lower form, by over 0.02 J/m², in 0 of 40 bare films that keep their phase. The largest gain was 0.00 J/m², or 0% of their mean surface energy. The records give the forms so found, but a film with no such start may have missed as much."], "members": [{"member": "at -3% biaxial strain", "note": "A film that we count as having left this phase is 0.47 J/m² lower in r²SCAN+rVV10. Any faces with which it leaves its phase are passed over, so its faces needn't be those that it has at other thicknesses. It may be partway to the polar orthorhombic (Pca2₁) phase, whose crystal, turned and evenly strained, fits its middle better than its own does: the atoms are a root-mean-square 0.23 Å off, against 0.25. It lies on another cut of the crystal than the one that breaks the fewest bonds, on which it ended higher or left its phase. Like films may lie on either cut, and a difference between them can be mainly due to that. Though it passes our marks, it may lie between the polar and antipolar phases, so its energy and stress aren't counted as its faces' own."}, {"member": "at -1.5% biaxial strain", "note": "A film that we count as having left this phase is 0.45 J/m² lower in r²SCAN+rVV10. Any faces with which it leaves its phase are passed over, so its faces needn't be those that it has at other thicknesses. It may be partway to the polar orthorhombic (Pca2₁) phase, whose crystal, turned and evenly strained, fits its middle better than its own does: the atoms are a root-mean-square 0.24 Å off, against 0.27. It lies on another cut of the crystal than the one that breaks the fewest bonds, on which it ended higher or left its phase. Like films may lie on either cut, and a difference between them can be mainly due to that. Though it passes our marks, it may lie between the polar and antipolar phases, so its energy and stress aren't counted as its faces' own."}, {"member": "at its crystal's own lattice", "note": "A film that we count as having left this phase is 0.36 J/m² lower in r²SCAN+rVV10. Any faces with which it leaves its phase are passed over, so its faces needn't be those that it has at other thicknesses.", "r²SCAN+rVV10": -0.83}, {"member": "at +1.5% biaxial strain", "note": "A film that we count as having left this phase is 0.21 J/m² lower in r²SCAN+rVV10. Any faces with which it leaves its phase are passed over, so its faces needn't be those that it has at other thicknesses.", "r²SCAN+rVV10": -1.38}, {"member": "at +3% biaxial strain", "note": "A film that we count as having left this phase is 0.20 J/m² lower in r²SCAN+rVV10. Any faces with which it leaves its phase are passed over, so its faces needn't be those that it has at other thicknesses.", "r²SCAN+rVV10": -1.65}]}]}